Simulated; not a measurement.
{"formula": "Zn3Ni4Sb2O12", "space_group": "C2/c", "property": "effective masses", "method": {"name": "r²SCAN+U without spin–orbit coupling or phonons, as the bare bands' conductivity masses, averaged over each edge's carriers at 300 K", "program": "The DFT code and BoltzTraP2 26.3.1", "known_error": "We have no test on magnets, whose masses depend strongly on the functional and the U."}, "notes": ["A carrier's mass is the harmonic mean over directions.", "The distance to the next band is the least at one k-point, among the states within 0.1 eV of the edge.", "The moments are held in their order, which a real crystal may have lost at 300 K. Another order, even of nearly the same energy, can halve or double a heavy mass.", "Values are capped at 50 mₑ. A heavier mass is only rough, and the interpolation's noise can make it far too light.", "These masses can depend strongly on the U, and with the same U two codes differed by a quarter in one of our tests. Real carriers in such a crystal may hop as small polarons, which are left out.", "Coordinates of k are in the reciprocal axes of the conventional cell.", "The remaining notes are on the crystal's structure and ground state.", "In our tests on oxides of divalent Mn or Ni, the gap in r²SCAN with a U was mostly too narrow, by up to 1.8 eV.", "r²SCAN+U can choose the wrong magnetic order, or give one to a crystal that really has none."], "caution": "Some of these results are doubtful; see the notes after them.", "values": {"electron_mass_mₑ": 0.32, "electron_masses_by_direction_mₑ": {"along [10−1]": 0.31, "along b": 0.31, "at 26° from [101]": 0.33}, "electron_density_of_states_mass_mₑ": 0.31, "effective_density_of_conduction_states_at_300_K_per_cm3": 4.3e+18, "conduction_bottom_at": "Γ", "distance_to_the_next_conduction_band_of_its_spin_eV": 1.28, "hole_mass_mₑ": 2.7, "hole_masses_by_direction_mₑ": {"along b": 1.7, "along a": 1.9, "normal to the ab plane": "over 50"}, "hole_density_of_states_mass_mₑ": 4.8, "effective_density_of_valence_states_at_300_K_per_cm3": 2.7e+20, "valence_top_at": "zone-boundary point k = (0, 0, 0.5)", "distance_to_the_next_valence_band_of_its_spin_eV": 0.17}, "structure": {"cell": {"a": 8.542, "b": 8.547, "c": 13.334, "beta": 107.25}, "sites": [["Zn", "4e", 0, 0.8615, 0.25], ["Zn", "8f", 0.1568, 0.3587, 0.5759], ["Ni", "4a", 0, 0, 0], ["Ni", "4c", 0.25, 0.25, 0], ["Ni", "8f", 0.08, 0.2428, 0.1631], ["Sb", "8f", 0.1734, 0.4946, 0.3368], ["O", "8f", 0.0175, 0.2342, 0.0072], ["O", "8f", 0.0737, 0.4929, 0.1752], ["O", "8f", 0.0981, 0.0011, 0.1672], ["O", "8f", 0.1575, 0.2643, 0.328], ["O", "8f", 0.1762, 0.2743, 0.8362], ["O", "8f", 0.2471, 0.4975, 0.9909]], "relaxed_in": "r²SCAN+U (U = 2.4 eV on Ni)", "starting_structure": "a calculated one from the Materials Project"}, "ground_state": {"method": "r²SCAN+U", "program": "dft", "energy_above_hull_meV_per_atom": 0, "magnetic_order": "antiferromagnetic"}, "notes_on_the_results": {"notes": ["The valence band comes within 0.02 eV of its top at Γ too.", "Holes, whose edge lies at the zone-boundary point k = (0, 0, 0.5): 1.72 mₑ along b, 1.87 along a and 35000 normal to the ab plane, with a harmonic mean of 2.68. Their band comes within 0.02 eV of that edge at Γ, where the gap counts as direct. Their density-of-states mass, with all bands and valleys, is 4.83 mₑ. At the edge's own wavevector, the next band of its spin lies 0.24 eV lower. Among the states within 0.1 eV of the edge, that vertical distance falls to about 0.17 eV.", "The gap of these bands, 1.07 eV, is well under HSE06's, 2.10, but HSE06 can overstate the gaps of such compounds, so either may be the nearer."]}, "run_times": {"this_property": ["r²SCAN+U single point with band energies, 9 runs (42 atoms, 96 k-points, spin-polarised): from 56 s (bands at 1 k-point) to 4.1 min (bands at 272 k-points) on 16 vCPUs (AMD EPYC), summing to 22 min.", "BoltzTraP2, band interpolation and Boltzmann transport (42 atoms, 6 bands, 594 irreducible k-points): 5 s on 4 vCPUs (Intel Xeon).", "Together these used 5.8 vCPU-hours."]}}